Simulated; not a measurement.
{"formula": "CrMn2Fe", "space_group": "P4/mmm", "property": "orbital make-up of the electronic states", "method": {"name": "r²SCAN, with Löwdin's projections of the states", "program": "our DFT code", "known_error": "In our tests on 61 crystals, our DFT code and VASP agreed within 0.05 eV on a centre and 1 point on a share nine times in ten, but another choice of orbitals often changes a share by 10 to 60% of itself, and typically moves a centre by 0.1 eV, or by 0.3 for an early metal's d and 0.7 for a metal's p."}, "notes": ["Our DFT code projects the states on free atoms' orbitals, made orthogonal by Löwdin's method, and our own script averages over energy, so counts and shares are approximate.", "A shell's centre is the mean energy of the middle 80% of its filled states, over all its element's atoms, and its marks are the means around their 10% and 90% points. Its count includes its share of the bonds, so a formally empty shell has one too.", "Energies are from the Fermi level, and states are counted down to −12 eV, or −17 for Cr 3d. A shell may have gaps between its marks, so its centre is a mean and needn't be a level. Weight in a distant band can pull a mark far out, and the centre too.", "Densities of states are of both spins, and are converged to about 5%, except beside narrow peaks and in dips. Those at the Fermi level are averaged over about 0.1 eV, so beside a steep edge they take in its tail.", "The rest of the states lies in shells that aren't named, such as most elements' outer s, or in no orbital, as between the atoms. Most metals' empty p shells aren't projected on, so their neighbours' counts and shares take in part of that weight.", "The remaining notes are on the crystal's structure and ground state.", "r²SCAN puts the magnetic metals Cr, Fe and Co too low in energy beside many of their compounds, so one that has been made can seem unstable, most of all where that element is among its competing phases.", "r²SCAN can give a metal moments that are too large, or that the real one lacks, and can choose the wrong order.", "r²SCAN's large moments on Mn made several metals' volumes over 5% too large in our tests."], "values": {"filled_shells": {"Cr 3d": {"electrons_per_atom": 5.0, "centre_eV": -2.88, "lower_mark_eV": -4.3, "upper_mark_eV": -1.4}, "Mn 3d": {"electrons_per_atom": 5.7, "centre_eV": -2.74, "lower_mark_eV": -4.3, "upper_mark_eV": -1.0}, "Fe 3d": {"electrons_per_atom": 7.0, "centre_eV": -1.51, "lower_mark_eV": -3.6, "upper_mark_eV": -0.5}}, "states_at_the_fermi_level_per_eV_per_atom": 0.48, "mean_states_per_eV_per_atom_in_ranges_from_the_fermi_level": {"−1.5 to 0 eV": 1.34, "−0.3 to 0 eV": 0.51, "0 to 0.3 eV": 0.47, "0 to 1.5 eV": 0.84}, "shares_at_the_fermi_level_percent": {"Fe 3d": 49, "Mn 3d": 20, "Cr 3d": 13, "the rest": 19}, "states_at_the_fermi_level_per_eV_per_atom_of_its_element": {"Cr 3d": 0.24, "Mn 3d": 0.19, "Fe 3d": 0.93}}, "structure": {"cell": {"a": 4.098, "c": 2.966}, "sites": [["Cr", "1a", 0, 0, 0], ["Mn", "2e", 0, 0.5, 0.5], ["Fe", "1c", 0.5, 0.5, 0]], "relaxed_in": "r²SCAN", "starting_structure": "a calculated one from the Alexandria database"}, "ground_state": {"method": "r²SCAN", "program": "our DFT code", "energy_above_hull_meV_per_atom": 52, "magnetic_order": "ferrimagnetic"}, "notes_on_the_results": {"notes": ["Within 1.5 eV of the Fermi level the density of states, per eV and atom and averaged over about 0.1 eV, is highest (2.48) at −1.15 eV. It stays above half of that from −1.48 to −0.58 eV. Within 1.5 eV of the Fermi level it is lowest (0.46) at +0.30 eV."]}, "run_times": {"this_property": ["Our DFT code, r²SCAN single point with density of states (4 atoms, 972 k-points, 5,632-point k-mesh for the density of states, spin-polarised): 57 s on 4 vCPUs (AMD EPYC)."]}}